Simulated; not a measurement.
{"material": "amorphous Zr₅₃Hf₄₀La₇ oxynitride with 50% N", "nominal_atomic_percent": {"Hf": 15.55, "La": 2.72, "N": 30.56, "O": 30.56, "Zr": 20.61}, "how_its_cells_were_made": "The learned potential PET-MAD-S 1.6 cooled 6 melts of about 100 atoms (starting temperature 4500 K) at 98 to 99 K/ps, with its pressure corrected to DFT's, to 45% of their starting temperature, and then to 300 K in a few ps. VASP, in r²SCAN+rVV10 without spin, then relaxed each glass's atoms and volume at 0 K. Springs kept the hot anions from pairing. So fast a quench leaves more disorder than a real glass has, and the composition may really crystallise or unmix.", "cell": "Number 6 of 6. One cell's values scatter about the glass's.", "atoms_in_the_cell": {"Hf": 16, "La": 2, "N": 30, "O": 30, "Zr": 20}, "structure": {"method": "A learned potential's quench, last relaxed in r²SCAN+rVV10 by our DFT code.", "cubic_cell_side_angstrom": 10.846, "positions_angstrom": {"Hf": [[0.68, 1.01, 0.3], [2.73, 9.53, 5.88], [5.88, 1.17, 0.55], [8.81, 2.97, 1.16], [5.84, 5.07, 8.01], [1.46, 9.79, 8.97], [6.44, 8.52, 10.49], [3.19, 2.46, 9.11], [6.37, 4.82, 0.17], [0.48, 8.35, 0.79], [9.08, 1.66, 4.14], [1.46, 0.83, 3.94], [8.15, 5.41, 5.48], [5.77, 7.31, 2.43], [5.0, 0.08, 8.06], [10.38, 10.16, 6.11]], "La": [[8.67, 0.45, 9.25], [1.41, 5.97, 7.15]], "N": [[5.53, 2.6, 4.96], [0.53, 8.06, 9.5], [3.0, 2.2, 4.12], [4.73, 0.53, 2.17], [10.04, 4.38, 2.19], [5.53, 6.52, 9.61], [10.47, 2.7, 0.08], [0.76, 8.51, 5.87], [6.2, 6.91, 6.73], [7.4, 4.03, 7.15], [7.2, 10.36, 0.35], [2.59, 3.61, 10.77], [4.54, 0.99, 9.9], [1.92, 1.04, 1.87], [9.02, 6.38, 7.49], [1.32, 0.42, 6.09], [2.06, 3.31, 7.35], [6.62, 6.0, 4.06], [4.25, 5.04, 6.82], [8.65, 1.29, 2.19], [2.9, 10.2, 3.89], [10.24, 10.24, 0.44], [1.51, 6.02, 4.4], [10.25, 6.49, 0.66], [4.71, 5.68, 1.44], [8.08, 3.48, 4.51], [9.62, 6.21, 4.23], [5.95, 9.12, 8.59], [4.97, 10.19, 5.77], [3.23, 9.61, 7.98]], "O": [[0.14, 2.45, 4.49], [10.39, 4.27, 6.31], [7.5, 4.52, 1.84], [9.85, 2.38, 8.29], [9.79, 8.31, 2.41], [4.96, 3.99, 9.59], [8.3, 8.27, 9.57], [4.87, 8.64, 1.07], [7.22, 6.97, 1.0], [1.64, 1.06, 9.35], [1.81, 4.2, 2.45], [10.29, 10.66, 4.01], [8.07, 5.0, 9.87], [6.92, 0.82, 7.74], [4.4, 1.98, 7.35], [2.05, 9.7, 0.13], [2.87, 6.64, 8.86], [7.22, 0.6, 4.53], [9.19, 1.18, 6.13], [1.7, 8.09, 2.47], [6.99, 8.91, 3.15], [4.14, 7.47, 3.6], [3.4, 7.59, 6.23], [7.26, 2.59, 10.7], [0.09, 5.07, 9.21], [2.05, 6.25, 0.75], [5.3, 3.04, 1.66], [4.15, 4.73, 4.06], [10.44, 10.32, 8.13], [8.41, 9.19, 6.17]], "Zr": [[6.11, 3.99, 3.43], [2.81, 6.1, 2.69], [4.4, 7.77, 8.07], [3.29, 9.96, 1.84], [9.18, 4.25, 8.3], [0.39, 2.31, 6.79], [4.76, 6.33, 5.28], [0.12, 4.51, 4.04], [3.57, 5.57, 10.44], [6.79, 9.61, 5.01], [9.83, 6.84, 9.54], [8.92, 6.2, 2.19], [4.64, 0.81, 4.18], [3.66, 3.27, 5.86], [3.18, 2.72, 1.93], [8.69, 10.11, 1.82], [0.32, 7.7, 4.07], [7.71, 7.96, 7.62], [0.59, 4.56, 0.52], [7.08, 2.22, 6.24]]}}, "density": {"method": "The volume that VASP's r²SCAN+rVV10 gave after the learned potential's quench.", "known_error": "It was 4% from the measured density (root mean square) in 45 oxide glasses and dense films.", "g_per_cm3": 7.63}, "thermal_conductivity": {"method": "Calculated by the harmonic theory of Allen and Feldman, in r²SCAN+rVV10 without spin, by our plane-wave PAW DFT code. That relaxed the cell's atoms again at its volume, to 0.003 eV/Å, and found its force constants by perturbation theory, at 500 eV and Γ. They were interpolated to 4×4×4 wavevectors, with the long-ranged forces of the Born charges. A mode's diffusivity sums its couplings to the others by the heat flux, and we gave that sum's delta function a Gaussian's standard deviation of 1.2 meV, which is four spacings of the lower half of the modes. The modes have Bose–Einstein statistics, and the structure is frozen at every temperature. Anharmonicity, the long free paths of sound waves, any electrons' heat and a film's interfaces are left out.", "known_error": "It usually reads low, and it failed its check on films. For about 55 bulk oxide glasses at room temperature, it gave a median 0.8 of the measured value, and 0.65 to 1.1 for eight in ten. About a quarter of those were measured as diffusivities, which we multiplied by our own heat capacities. For 19 oxide and nitride films the median was 0.8 too, but that range was 0.5 to 1.6, and it predicted the changes between one laboratory's films no better than assuming none. In–Zn and In–Ga–Zn oxides read 0.45 to 0.75, and no oxide of Hf or Zr could be checked. Other temperatures are nearly unchecked, and the cold values can be much lower still, as Si₃N₄'s was at 100 K.", "at_300_k_w_per_m_k": 0.855, "along_x_y_and_z_at_300_k_w_per_m_k": [0.87, 0.821, 0.873], "by_temperature_w_per_m_k": {"100 K": 0.424, "150 K": 0.587, "200 K": 0.707, "250 K": 0.794, "300 K": 0.855, "400 K": 0.93, "500 K": 0.972, "600 K": 0.996}}, "dielectric_response": {"method": "Perturbation theory in r²SCAN+rVV10 by our DFT code, on a shifted 2×2×2 mesh, with the ions' part from the harmonic modes at Γ. One soft mode can dominate that part in a cell.", "known_error": "These weren't themselves checked against measurements. In 356 oxide cells both constants were a median 2% above those of a method in VASP, whose static constant erred by about 25% against measured oxides. That one was 1.6 to 1.8 times too high for five of nine films with much La or Zr, and only 0.4 to 0.6 of the four highest measured constants, those of Nb₂O₅, SrTa₂O₆, LaLuO₃ and a bismuth borate.", "electronic_dielectric_constant": 6.35, "static_dielectric_constant": 31.0, "mean_born_charges_e": {"Hf": 4.98, "La": 4.63, "N": -3.41, "O": -2.81, "Zr": 4.87}}, "run_times": ["r²SCAN+rVV10 relaxation, perturbation theory with a field and Allen–Feldman sums in our DFT code (98 atoms): 811 s on 16 vCPUs (AMD EPYC)."]}